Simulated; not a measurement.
{"formula": "WS2", "space_group": "P6_3/mmc", "property": "one free layer's structure and bands, and the energy to peel it off the crystal", "method": {"name": "r²SCAN+rVV10, with HSE06 for the gap that is marked so", "program": "dft", "known_error": "In our tests its exfoliation energies lay within the wide scatter of measurements for three crystals and 35% under the one measurement for a fourth, the gaps of 11 monolayers were on average a fifth narrower than tunnelling spectra give on a substrate (which itself narrows them), and the ionisation energies of three dichalcogenides were within 0.15 eV of the usual values on a substrate, so that with the narrow gaps their affinities came out 0.4 to 0.6 eV too large, while wide-gap BN's ionisation energy was 1.5 eV too small. Those tests were all without HSE06."}, "notes": ["The layer's other figures leave out spin–orbit coupling.", "The shortest contact between the crystal's layers is S–S.", "The layer was relaxed with about 14 Å of vacuum between its images, keeping its symmetry, and wasn't tested for distortions or unstable vibrations. Its cell is converged to about 0.3% by its stress, with any steps made between relaxations in fixed cells.", "The space group and the ground state are the bulk crystal's, as are the sizes of the errors in the later notes, though their warnings about the method hold for the layer too.", "The remaining notes are on the crystal's structure and ground state.", "A crystal with this formula and space group has been made, but this one began from another, predicted structure, and needn't have the same arrangement of atoms.", "The gap in r²SCAN+rVV10 is typically 20 to 30% too narrow, by our tests."], "caution": "Some of these results are doubtful; see the notes after them.", "structure": {"free_layer": {"layer_group_in_its_standard_setting": "p-6m2", "cell": {"a": 3.173, "b": 3.173, "gamma": 120.0}, "columns": ["element", "x", "y", "height_Å"], "atoms": [["W", 0.0, 0.0, 0.0], ["S", 0.6667, 0.3333, -1.561], ["S", 0.6667, 0.3333, 1.561]], "relaxed_in": "r²SCAN+rVV10"}, "bulk_crystal": {"cell": {"a": 3.173, "c": 12.623}, "sites": [["W", "2b", 0, 0, 0.25], ["S", "4f", "1/3", "2/3", 0.1263]], "relaxed_in": "r²SCAN+rVV10", "starting_structure": "a calculated one from the Open Quantum Materials Database"}}, "values": {"exfoliation_energy_meV_per_Å2": 20.7, "exfoliation_energy_meV_per_atom": 60, "exfoliation_energy_from_a_better_stacking_meV_per_Å2": 22.8, "layer_band_gap_eV": 1.96, "layer_gap_is_direct": true, "layer_valence_top_at": "K", "layer_conduction_bottom_at": "K", "layer_band_gap_hse06_eV": 2.31, "layer_band_gap_with_spin_orbit_eV": 1.7, "layer_ionisation_energy_eV": 5.96, "layer_electron_affinity_eV": 4.0, "layer_magnetic_order": "none", "layer_thickness_between_outermost_nuclei_Å": 3.12, "layer_strain_when_freed_percent": 0.0, "layer_spacing_in_the_crystal_Å": 6.31, "shortest_contact_between_layers_Å": 3.68}, "ground_state": {"method": "r²SCAN+rVV10", "program": "dft", "energy_above_hull_meV_per_atom": 6, "magnetic_order": "none"}, "notes_on_the_results": {"notes": ["By an estimate from runs of rigid layers, the crystal would gain 2.1 meV/Å² by sliding its layers to another stacking.", "Where the edges lie is less sure than the gap, since other valleys may come close.", "In HSE06, by the DFT code, at the same positions and without spin–orbit coupling, the layer's gap is 2.31 eV, direct or nearly so. The crystal's gap in HSE06 is 1.66 eV.", "In the DFT code's r²SCAN+rVV10, the layer's gap is 1.70 eV with spin–orbit coupling and 1.96 eV without.", "The remaining notes are on the crystal's structure and ground state.", "The crystal lies 6 meV per atom above another structure of this formula, a measured one (COD 9012191) in space group P6_3/mmc too but with its atoms arranged differently."]}, "run_times": {"this_property": ["r²SCAN+rVV10 single point, 7 runs: from 3 s (6 atoms, 147 k-points) to 6 s (3 atoms, 72 k-points, cell with vacuum) on 4 vCPUs (AMD EPYC), summing to 32 s.", "r²SCAN+rVV10 relaxation in a fixed cell, 2 runs (3 atoms, 49 k-points, cell with vacuum): 4 s (4 steps) and 5 s (2 steps) on 4 vCPUs (AMD EPYC).", "r²SCAN+rVV10 single point with band energies, 4 runs (3 atoms, 49 k-points, cell with vacuum): from 6 s (bands at 21 k-points) to 17 s (bands at 67 k-points) on 4 vCPUs, summing to 36 s.", "HSE06 single point with band energies, 2 runs: 9 s (3 atoms, 98 k-points, bands at 3 k-points, cell with vacuum) and 18 s (6 atoms, 243 k-points, bands at 4 k-points) on 16 vCPUs (AMD EPYC).", "r²SCAN+rVV10+SOC single point with band energies (3 atoms, 72 k-points, bands at 12 k-points, cell with vacuum): 9 s on 4 vCPUs (AMD EPYC).", "r²SCAN+rVV10+SOC single point with band energies (3 atoms, 72 k-points, with a search for the band edges over many further k-points, cell with vacuum): 5 s on 16 vCPUs (AMD EPYC).", "Together these used 14 vCPU-minutes."]}}